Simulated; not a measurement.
{"formula": "SnS2", "space_group": "Fd-3m", "property": "Mössbauer parameters", "of": {"nucleus": "119Sn"}, "method": {"name": "r²SCAN", "program": "dft", "known_error": "In our tests its isomer shifts missed 27 measured ones by 0.12 mm/s on average, and its splittings were typically a quarter off, and too large for tin(II)."}, "notes": ["The parameters are for atoms at rest. The splitting has the sign of eQVzz, for the excited nucleus's tabulated quadrupole moment Q of −132 mb (Stone, IAEA, INDC(NDS)-0833, 2021).", "The isomer shift is against CaSnO₃ or SnO₂, from the density at the nucleus by a straight line that is fitted to measured shifts. How well it ranks similar crystals hasn't been tested.", "Spin–orbit coupling is left out, which can move the gradients at and beside Sn. In our tests it moved some heavy elements' by next to nothing, and Bi's in Bi₂Se₃ by over half.", "The remaining notes are on the crystal's structure and ground state.", "The gap in r²SCAN is typically 20 to 30% too narrow, by our tests."], "structure": {"origin_choice": 2, "cell": {"a": 10.44}, "sites": [["Sn", "16c", 0, 0, 0], ["S", "32e", 0.2469, 0.2469, 0.2469]], "relaxed_in": "r²SCAN", "starting_structure": "a calculated one from the Materials Project"}, "values": {"sites": {"Sn": {"isomer_shift_mm_per_s": 1.09, "quadrupole_splitting_mm_per_s": 0.11, "Vzz_1e21_V_per_m2": -1.36, "asymmetry": 0, "Vzz_axis": "along ⟨111⟩"}}}, "ground_state": {"method": "r²SCAN", "program": "dft", "energy_above_hull_meV_per_atom": 0, "magnetic_order": "none"}, "notes_on_the_results": {"notes": ["By Löwdin's projections, Sn's valence shell holds 1.17 s and 1.98 p electrons, of which the p orbital along the axis of Vzz holds 0.67 electrons, and the two across it 0.66 each on average. These counts move charge from anions to cations, so they compare only between sites with like neighbours, and to about 0.03 electron. So small an imbalance says little about the gradient. In a few test crystals an s electron was worth about +3.6 mm/s of shift, and a p electron −0.4."]}, "run_times": {"this_property": ["r²SCAN single point with electric field gradients (12 atoms, 5×5×5 k-mesh): 6 s on 4 vCPUs (Intel Xeon).", "r²SCAN single point (12 atoms, 5×5×5 k-mesh): 7 s on 4 vCPUs (Intel Xeon).", "Together these used 52 vCPU-seconds."]}}